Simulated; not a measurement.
{"material": "amorphous SiO₂/largely crystalline HfO₂ with an oxide layer of 75% Al and 25% Sn", "family": "dipole layers between amorphous silica and largely crystalline hafnia", "design": {"dopant": "Sn", "codopant": "Al", "share": 75}, "added_cations_1e14_per_cm2": {"Al": 5.44, "Sn": 1.81}, "method": "Learned potentials made this structure. NEP89 quenched the two films, and PET-MAD relaxed them, and then, with every mass set to 25 u, melted the middle of the stack at 5000 K, held it at 3200 K for 4.5 ps, cooled it to 1400 K in 9 ps and then to 100 K, and relaxed it. r²SCAN at 500 eV (PAW, Γ point, dipole correction) then relaxed it for up to 12 steps, towards 0.12 eV/Å. Atoms tagged 0 stayed where the potentials put them, and those tagged 2 moved as one body. The undoped stacks' and crystalline oxides' values were calculated beforehand in the DFT code, with the same PAW files. A threshold shift is the vacuum step of a blank, which is the same stack with a layer of HfO₂, less this stack's.", "check_against_measurements": "This method missed its check: for six elements, differences between mean shifts were 0.32 V off, where 0.25 was allowed and predicting no change gives 0.44. That supports a large change's direction, and not its size. The other quantities are unchecked. Measured with Al alone, in other stacks: +40 mV for each 10¹⁴/cm² (Suarez-Segovia et al., IEEE Electron Device Letters), and +0.12 V for 0.56 nm of its oxide (Zheng et al., IEEE Transactions on Electron Devices, 2022). No measured shift was compared for Sn.", "limits": "There is no silicon channel, gate metal or fixed charge, and the layer was put at the interface by hand. The potentials have no explicit long-range electrostatics. PET-MAD's energies favour large dipoles more than r²SCAN's do, so it probably exaggerates differences between layers. The slab's free faces can set its gap. The melt's height is fixed by an assumed volume for each oxide, which the added thickness mostly repeats.", "note": "This is one small glass. Its step scatters from glass to glass by 0.6 to 1.2 V, depending on the layer, so only the mean of many is a prediction. A state's shares are as the DFT code divides it among the atoms, and another division would give other shares.", "zero_of_the_shifts": "The blank only adds HfO₂ to HfO₂, which should shift nothing, yet its vacuum step lies 0.26 ± 0.05 V from that of the stack with no layer, for an unknown cause. So the zero of these shifts is unsure by about that much, and those from the blank were mostly more negative than the measured ones. This layer's mean shift is negative from the blank and positive from the stack with no layer, so the calculation doesn't show which way it moves a threshold.", "threshold_shift_of_all_cells_V": {"mean": -0.05, "standard_error": 0.076, "cells": 117, "mean_from_the_stack_with_no_layer": 0.253}, "r2SCAN": {"vacuum_step_hafnia_less_silica_eV": -1.118, "slab_gap_eV": 2.754, "highest_filled_state_shares": {"O": 0.96, "Si": 0.0, "Hf": 0.04, "Al": 0.0, "Sn": 0.0}, "lowest_empty_state_shares": {"O": 0.56, "Si": 0.04, "Hf": 0.02, "Al": 0.02, "Sn": 0.36}, "threshold_shift_V": 0.12, "largest_force_left_eV_per_angstrom": 0.1, "dopants": {"Al": {"effective_coordination_number": 4.16, "oxygen_bond_angstrom": 1.784, "share_of_its_oxygens_on_Si": 0.62, "share_of_its_oxygens_on_Hf": 0.33}, "Sn": {"effective_coordination_number": 4.73, "oxygen_bond_angstrom": 2.065, "share_of_its_oxygens_on_Si": 0.45, "share_of_its_oxygens_on_Hf": 0.45}}, "Si_O_Si_bridges": 39, "oxygens_on_one_Si": 18, "O_O_bonds": 0}, "structure_from_the_learned_potentials": {"cell_angstrom": [10.5, 10.5, 29.0], "elements": "O O Si Si Si Si O Si O O O Si O O O O O O O O Si Si Si Si O O O O O O O Si O O O O O O Si O Si O O O Si Si Si Si O O Si Si Si O O O Si O O O O O O Si Si Si O O O O O O Hf O O O Hf O Hf O O Hf Hf O Hf O O O O Hf O Hf Hf O O O O O O O O O O O O O O O O Hf O O Hf Hf O Hf O O O O Hf Hf Hf O Hf Hf Hf Hf O O O O O O Hf O O O O Hf Hf O O Hf O Al Al Al Sn Sn O O O Al O O O O O O O Al O O Al", "tags": "010000111110011101010010010000100010011011011011111011111011000100110000112111222221222122211122112221212111111212222112121212211211222112112121111111111111111111111", "positions_angstrom": [[1.488, 1.186, 7.088], [3.677, 1.652, 9.722], [5.208, 3.607, 6.432], [2.001, 6.512, 8.653], [0.108, 1.765, 7.783], [2.524, 10.424, 6.862], [10.109, 3.081, 11.703], [4.291, 0.922, 16.269], [4.67, 2.642, 11.891], [6.173, 0.56, 12.354], [7.436, 2.832, 12.196], [10.142, 4.735, 8.082], [2.964, 9.984, 8.381], [9.458, 9.737, 10.652], [4.583, 9.806, 10.564], [8.447, 1.525, 14.7], [0.076, 7.246, 5.289], [8.764, 7.291, 9.926], [6.92, 10.474, 6.301], [6.977, 8.937, 10.94], [5.449, 0.636, 6.635], [6.545, 5.991, 6.574], [5.999, 2.124, 12.658], [3.738, 6.014, 6.297], [5.057, 3.62, 8.049], [6.728, 4.302, 10.231], [7.717, 6.801, 5.818], [5.443, 2.107, 5.955], [2.614, 6.814, 5.464], [1.752, 9.341, 5.93], [2.325, 7.103, 10.115], [5.653, 4.68, 9.112], [9.348, 0.839, 7.273], [1.266, 7.563, 7.657], [9.688, 10.351, 13.458], [9.539, 5.99, 7.262], [3.376, 6.123, 7.882], [5.23, 8.737, 12.976], [9.316, 5.911, 10.597], [9.103, 8.836, 6.403], [5.729, 9.598, 11.727], [0.353, 1.847, 9.392], [10.342, 3.314, 7.302], [0.846, 0.952, 11.874], [7.144, 4.433, 11.792], [9.23, 7.217, 6.218], [3.731, 3.015, 10.614], [8.688, 10.311, 14.839], [4.253, 4.473, 10.072], [9.283, 4.719, 9.463], [0.799, 2.285, 10.883], [4.172, 0.146, 9.26], [3.119, 6.078, 14.168], [8.414, 5.408, 11.835], [0.257, 6.16, 11.279], [1.165, 8.534, 12.07], [1.561, 7.074, 11.566], [7.96, 9.428, 8.498], [2.149, 3.165, 11.022], [3.637, 0.564, 17.779], [6.523, 4.466, 6.006], [3.907, 4.44, 5.869], [3.986, 0.092, 6.115], [8.293, 8.859, 9.995], [1.427, 7.761, 6.04], [8.323, 10.082, 7.071], [6.081, 4.962, 12.839], [3.384, 4.376, 14.111], [5.176, 6.732, 6.107], [1.083, 5.178, 8.693], [6.45, 5.825, 8.224], [5.37, 0.556, 8.254], [7.322, 1.565, 19.572], [7.394, 2.974, 17.962], [7.472, 4.226, 21.889], [4.665, 10.031, 15.564], [7.146, 2.769, 15.926], [7.854, 8.127, 17.834], [7.473, 8.007, 23.268], [0.477, 6.76, 21.687], [3.972, 4.232, 21.899], [5.723, 5.342, 22.172], [3.97, 8.01, 23.274], [9.307, 8.12, 19.824], [5.723, 0.098, 22.181], [0.472, 4.231, 21.898], [9.222, 1.461, 23.661], [3.925, 3.275, 18.096], [2.221, 1.466, 23.668], [3.972, 2.762, 23.292], [5.722, 1.463, 23.658], [0.492, 6.974, 19.559], [7.59, 6.996, 19.553], [2.107, 2.847, 19.755], [2.222, 9.158, 23.705], [2.222, 3.91, 23.711], [7.457, 5.495, 18.212], [5.683, 7.857, 16.131], [9.219, 3.906, 23.71], [0.475, 9.485, 21.888], [3.965, 1.512, 21.705], [5.606, 0.436, 20.041], [2.221, 6.715, 23.652], [0.566, 0.333, 18.157], [7.471, 1.508, 21.703], [9.211, 5.604, 20.07], [2.517, 6.814, 15.472], [5.773, 8.111, 19.43], [5.589, 5.619, 19.996], [5.678, 4.364, 18.314], [9.022, 3.85, 16.199], [3.96, 6.761, 21.688], [9.349, 9.533, 18.212], [0.474, 8.008, 23.273], [5.724, 9.154, 23.7], [2.222, 0.104, 22.186], [7.472, 9.481, 21.882], [2.275, 8.134, 19.891], [9.187, 0.324, 19.96], [3.971, 9.485, 21.889], [2.183, 9.563, 18.449], [0.472, 2.761, 23.293], [3.985, 1.757, 19.572], [9.224, 6.711, 23.64], [0.38, 1.702, 19.594], [9.222, 5.342, 22.172], [2.222, 5.348, 22.177], [3.985, 7.017, 19.547], [5.721, 2.924, 19.795], [5.725, 3.908, 23.711], [9.132, 2.841, 19.804], [2.323, 0.33, 20.055], [5.72, 6.714, 23.639], [0.474, 1.513, 21.706], [7.472, 2.759, 23.289], [2.337, 5.6, 19.925], [0.585, 8.336, 18.009], [9.221, 9.151, 23.698], [3.751, 8.335, 17.76], [9.114, 4.306, 18.427], [9.224, 0.098, 22.182], [5.714, 1.592, 16.614], [7.471, 6.754, 21.685], [2.146, 4.279, 18.317], [5.848, 2.698, 14.18], [0.091, 9.829, 11.924], [5.297, 4.583, 14.353], [4.053, 7.043, 16.404], [6.069, 9.1, 17.685], [9.846, 1.928, 13.255], [3.265, 1.743, 15.37], [1.792, 4.097, 16.246], [4.077, 5.819, 17.789], [0.176, 3.368, 16.17], [0.327, 2.976, 17.903], [0.676, 2.649, 14.58], [5.972, 4.377, 16.048], [4.69, 6.306, 14.599], [2.483, 6.402, 12.731], [7.332, 9.544, 14.638], [9.445, 9.998, 16.18], [5.705, 8.929, 14.64], [7.382, 0.105, 18.083], [0.372, 5.484, 18.18], [2.445, 3.146, 14.929]]}, "structure_after_r2SCAN": {"cell_angstrom": [10.5, 10.5, 29.0], "elements": "O O Si Si Si Si O Si O O O Si O O O O O O O O Si Si Si Si O O O O O O O Si O O O O O O Si O Si O O O Si Si Si Si O O Si Si Si O O O Si O O O O O O Si Si Si O O O O O O Hf O O O Hf O Hf O O Hf Hf O Hf O O O O Hf O Hf Hf O O O O O O O O O O O O O O O O Hf O O Hf Hf O Hf O O O O Hf Hf Hf O Hf Hf Hf Hf O O O O O O Hf O O O O Hf Hf O O Hf O Al Al Al Sn Sn O O O Al O O O O O O O Al O O Al", "tags": "010000111110011101010010010000100010011011011011111011111011000100110000112111222221222122211122112221212111111212222112121212211211222112112121111111111111111111111", "positions_angstrom": [[1.488, 1.186, 7.088], [3.635, 1.652, 9.666], [5.208, 3.607, 6.432], [2.001, 6.512, 8.653], [0.108, 1.765, 7.783], [2.524, 10.424, 6.862], [10.05, 3.071, 11.613], [4.005, 0.85, 16.096], [4.694, 2.597, 11.761], [6.172, 0.488, 12.284], [7.444, 2.763, 12.225], [10.142, 4.735, 8.082], [2.964, 9.984, 8.381], [9.469, 9.663, 10.609], [4.566, 9.777, 10.53], [8.218, 1.381, 14.608], [0.076, 7.246, 5.289], [8.68, 7.241, 9.886], [6.92, 10.474, 6.301], [6.959, 8.878, 10.918], [5.449, 0.636, 6.635], [6.545, 5.991, 6.574], [5.944, 2.035, 12.585], [3.738, 6.014, 6.297], [5.057, 3.62, 8.049], [6.72, 4.229, 10.22], [7.717, 6.801, 5.818], [5.443, 2.107, 5.955], [2.614, 6.814, 5.464], [1.752, 9.341, 5.93], [2.301, 7.131, 10.099], [5.653, 4.68, 9.112], [9.348, 0.839, 7.273], [1.266, 7.563, 7.657], [9.522, 10.323, 13.311], [9.539, 5.99, 7.262], [3.376, 6.123, 7.882], [5.101, 8.651, 12.873], [9.264, 5.893, 10.575], [9.103, 8.836, 6.403], [5.696, 9.522, 11.683], [0.352, 1.825, 9.378], [10.342, 3.314, 7.302], [0.789, 0.941, 11.845], [7.12, 4.385, 11.782], [9.23, 7.217, 6.218], [3.696, 3.017, 10.549], [8.517, 10.182, 14.679], [4.239, 4.492, 10.053], [9.267, 4.702, 9.448], [0.777, 2.263, 10.872], [4.172, 0.146, 9.26], [2.973, 5.962, 14.068], [8.375, 5.373, 11.828], [0.19, 6.196, 11.247], [1.158, 8.53, 12.086], [1.511, 7.083, 11.529], [7.96, 9.428, 8.498], [2.129, 3.152, 11.008], [3.29, 0.437, 17.559], [6.523, 4.466, 6.006], [3.907, 4.44, 5.869], [3.986, 0.092, 6.115], [8.276, 8.821, 9.974], [1.427, 7.761, 6.04], [8.323, 10.082, 7.071], [6.025, 4.855, 12.814], [3.206, 4.263, 13.991], [5.176, 6.732, 6.107], [1.083, 5.178, 8.693], [6.45, 5.825, 8.224], [5.37, 0.556, 8.254], [7.049, 1.415, 19.366], [7.154, 2.848, 17.826], [7.159, 4.038, 21.674], [4.484, 10.014, 15.359], [6.915, 2.601, 15.828], [7.496, 8.05, 17.712], [7.16, 7.819, 23.053], [0.164, 6.572, 21.472], [3.66, 4.044, 21.684], [5.41, 5.154, 21.957], [3.658, 7.822, 23.059], [9.032, 7.956, 19.627], [5.41, -0.09, 21.966], [0.16, 4.043, 21.683], [8.909, 1.273, 23.446], [3.607, 3.157, 17.923], [1.909, 1.278, 23.453], [3.659, 2.574, 23.077], [5.41, 1.275, 23.443], [0.203, 6.812, 19.349], [7.301, 6.848, 19.364], [1.799, 2.684, 19.568], [1.91, 8.97, 23.49], [1.91, 3.722, 23.496], [7.168, 5.36, 18.033], [5.446, 7.838, 16.03], [8.906, 3.718, 23.495], [0.162, 9.297, 21.673], [3.652, 1.324, 21.49], [5.305, 0.217, 19.745], [1.908, 6.527, 23.437], [0.268, 0.184, 17.968], [7.158, 1.32, 21.488], [8.924, 5.448, 19.868], [2.342, 6.739, 15.325], [5.473, 7.944, 19.321], [5.272, 5.434, 19.807], [5.386, 4.21, 18.13], [8.736, 3.743, 16.016], [3.648, 6.573, 21.473], [9.064, 9.366, 18.018], [0.162, 7.82, 23.058], [5.412, 8.966, 23.485], [1.91, -0.084, 21.971], [7.16, 9.293, 21.667], [1.974, 7.969, 19.686], [8.871, 0.159, 19.752], [3.658, 9.297, 21.673], [1.872, 9.41, 18.251], [0.159, 2.573, 23.078], [3.676, 1.603, 19.358], [8.911, 6.523, 23.425], [0.084, 1.544, 19.395], [8.91, 5.154, 21.957], [1.909, 5.16, 21.962], [3.695, 6.859, 19.371], [5.42, 2.73, 19.59], [5.413, 3.72, 23.496], [8.864, 2.691, 19.63], [2.022, 0.161, 19.848], [5.408, 6.526, 23.424], [0.161, 1.325, 21.491], [7.16, 2.571, 23.074], [2.032, 5.432, 19.709], [0.296, 8.172, 17.806], [8.908, 8.963, 23.483], [3.521, 8.242, 17.617], [8.824, 4.164, 18.25], [8.911, -0.09, 21.966], [5.366, 1.574, 16.563], [7.158, 6.566, 21.469], [1.832, 4.114, 18.129], [5.678, 2.58, 14.086], [0.078, 9.819, 11.894], [5.132, 4.465, 14.269], [3.873, 6.954, 16.257], [5.722, 9.068, 17.645], [9.519, 1.902, 13.082], [2.981, 1.651, 15.177], [1.511, 4.021, 16.044], [3.853, 5.712, 17.599], [-0.103, 3.296, 15.98], [0.046, 2.827, 17.692], [0.385, 2.574, 14.401], [5.757, 4.236, 15.94], [4.537, 6.177, 14.511], [2.421, 6.314, 12.618], [7.179, 9.403, 14.436], [9.269, 9.786, 15.995], [5.539, 8.861, 14.545], [7.137, 0.04, 17.798], [0.066, 5.337, 17.96], [2.164, 3.056, 14.737]]}, "run_times": ["melt and quench of 2 cells with the learned potential PET-MAD, 64 runs (165 atoms): 2,051 to 6,573 s each on 4 vCPUs (AMD EPYC, Intel Xeon).", "r²SCAN relaxation, 127 runs (165 atoms): 98 to 1,062 s each on 16 vCPUs (AMD EPYC, Intel Xeon).", "HSE06 single point, 3 runs (165 atoms): 389 to 684 s each on 16 vCPUs (AMD EPYC)."]}